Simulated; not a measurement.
{"series": "C adatoms on faces of Al", "what_changes": "the face", "about": "These values are gathered from the members' own records, and the series may have further members that aren't given here. A pair of members is compared in the methods that have both. The methods disagree on it if two put it in opposite orders, each by more than any stated margin, and it's otherwise too close to tell if one is within that margin. Signs are counted likewise. A percentage is null where the mean size is within the margin. Agreement between methods doesn't show that they're right.", "quantities": [{"quantity": "barrier for hopping, in the easiest direction, in eV", "methods_and_checks": ["Plane-wave PAW in the DFT code. Sites and paths were searched on a learned potential that was corrected to each member's first method, and were converged in every semilocal one, while any hybrid's values are single points. A barrier for hopping is the highest saddle on the lowest route that was found from the adatom's lowest site to a copy of it, less that site's energy. On flat faces, mostly of metals, r²SCAN+rVV10's barriers have a median error of 26% against 87 measurements, which misses our mark of 20%."], "members": [{"member": "Al(100)", "r²SCAN+rVV10": 0.916, "PBEsol": 0.758, "RPBE": 0.649}, {"member": "Al(110)", "r²SCAN+rVV10": 0.585, "PBEsol": 0.565, "RPBE": 0.529}, {"member": "Al(111)", "r²SCAN+rVV10": 0.622, "PBEsol": 0.597, "RPBE": 0.551}], "agreement": {"margin": 0.02, "all methods": {"on_each_member's_sign": {"agree": 3, "disagree": 0}, "on_each_pair's_order": {"agree": 3, "disagree": 0}}, "PBEsol against r²SCAN+rVV10": {"on_each_member's_sign": {"agree": 3, "disagree": 0}, "on_each_pair's_order": {"agree": 3, "disagree": 0}, "mean_difference": -0.0677, "mean_absolute_difference_as_percent_of_the_mean_size": 9.6, "mean_absolute_difference_in_changes_between_members_as_percent_of_their_mean_size": 41.7}, "RPBE against r²SCAN+rVV10": {"on_each_member's_sign": {"agree": 3, "disagree": 0}, "on_each_pair's_order": {"agree": 3, "disagree": 0}, "mean_difference": -0.131, "mean_absolute_difference_as_percent_of_the_mean_size": 18.6, "mean_absolute_difference_in_changes_between_members_as_percent_of_their_mean_size": 63.7}}}, {"quantity": "adsorption energy, in eV", "methods_and_checks": ["Plane-wave PAW in the DFT code. Sites and paths were searched on a learned potential that was corrected to each member's first method, and were converged in every semilocal one, while any hybrid's values are single points. An adsorption energy is from the clean slab and the free atom, and is negative where the atom binds. Against 26 measured adsorption energies of metal atoms, nearly all on metals, r²SCAN+rVV10's median error is 26% (0.53 eV; always guessing the measured median gives 15%), and it binds too strongly in 21. That misses our mark of 10%."], "members": [{"member": "Al(100)", "r²SCAN+rVV10": -7.012, "PBEsol": -7.581, "RPBE": -6.649}, {"member": "Al(110)", "r²SCAN+rVV10": -6.718, "PBEsol": -7.3, "RPBE": -6.374}, {"member": "Al(111)", "r²SCAN+rVV10": -6.594, "PBEsol": -7.128, "RPBE": -6.272}], "agreement": {"margin": 0.02, "all methods": {"on_each_member's_sign": {"agree": 3, "disagree": 0}, "on_each_pair's_order": {"agree": 3, "disagree": 0}}, "PBEsol against r²SCAN+rVV10": {"on_each_member's_sign": {"agree": 3, "disagree": 0}, "on_each_pair's_order": {"agree": 3, "disagree": 0}, "mean_difference": -0.562, "mean_absolute_difference_as_percent_of_the_mean_size": 8.3, "mean_absolute_difference_in_changes_between_members_as_percent_of_their_mean_size": 11.5}, "RPBE against r²SCAN+rVV10": {"on_each_member's_sign": {"agree": 3, "disagree": 0}, "on_each_pair's_order": {"agree": 3, "disagree": 0}, "mean_difference": 0.343, "mean_absolute_difference_as_percent_of_the_mean_size": 5.1, "mean_absolute_difference_in_changes_between_members_as_percent_of_their_mean_size": 9.8}}}]}